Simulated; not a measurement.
{"formula": "Pb2MnSnBr8", "space_group": "P2/m", "property": "effective masses", "method": {"name": "r²SCAN+U+rVV10 without spin–orbit coupling or phonons, as the bare bands' conductivity masses, averaged over each edge's carriers at 300 K", "program": "The DFT code and BoltzTraP2 26.3.1", "known_error": "We have no test on magnets, whose masses depend strongly on the functional and the U."}, "notes": ["A carrier's mass is the harmonic mean over directions.", "The distance to the next band is the least at one k-point, among the states within 0.1 eV of the edge.", "Spin–orbit coupling on its heavy atoms can change the masses markedly.", "The moments are held in their order, which a real crystal may have lost at 300 K. Another order, even of nearly the same energy, can halve or double a heavy mass.", "These masses can depend strongly on the U, and with the same U two codes differed by a quarter in one of our tests. Real carriers in such a crystal may hop as small polarons, which are left out.", "The remaining notes are on the crystal's structure and ground state.", "In our tests on five chlorides and bromides, the gap in r²SCAN with a U was up to 1.5 eV too narrow.", "With spin–orbit coupling a gap in r²SCAN+U+rVV10 is usually too narrow, so it needn't be nearer the real one than the gap without.", "r²SCAN+U+rVV10 can choose the wrong magnetic order, or give one to a crystal that really has none."], "structure": {"cell": {"a": 6.593, "b": 8.618, "c": 6.978, "beta": 90.33}, "sites": [["Pb", "2i", 0, 0.2392, 0], ["Mn", "1g", 0.5, 0, 0.5], ["Sn", "1h", 0.5, 0.5, 0.5], ["Br", "2m", 0.2775, 0, 0.8265], ["Br", "2n", 0.2549, 0.5, 0.8504], ["Br", "4o", 0.2614, 0.2284, 0.3592]], "relaxed_in": "r²SCAN+U+rVV10 (U = 1.7 eV on Mn)", "starting_structure": "a calculated one from the Alexandria database"}, "values": {"electron_mass_mₑ": 1.1, "electron_masses_by_direction_mₑ": {"at 7° from [10−1]": 0.67, "along b": 0.98, "at 11° from [101]": 3.3}, "electron_density_of_states_mass_mₑ": 2.1, "effective_density_of_conduction_states_at_300_K_per_cm3": 7.9e+19, "distance_to_the_next_conduction_band_of_its_spin_eV": 0.04, "hole_mass_mₑ": 1.1, "hole_masses_by_direction_mₑ": {"along b": 0.61, "at 16° from the normal to the ab plane": 1.1, "at 16° from a": 3.7}, "hole_density_of_states_mass_mₑ": 1.8, "effective_density_of_valence_states_at_300_K_per_cm3": 5.9e+19, "distance_to_the_next_valence_band_of_its_spin_eV": 0.29}, "ground_state": {"method": "r²SCAN+U+rVV10", "program": "dft", "energy_above_hull_meV_per_atom": 56, "magnetic_order": "antiferromagnetic"}, "notes_on_the_results": {"notes": ["The magnetic cell is twice as large as the crystal's primitive cell. That folds the bands, so the next band can be the same one, brought from another wavevector."]}, "run_times": {"this_property": ["r²SCAN+U+rVV10 single point with band energies, 6 runs (24 atoms, 54 k-points, spin-polarised): from 23 s (bands at 24 k-points) to 2.9 min (bands at 320 k-points) on 16 vCPUs, summing to 11 min.", "BoltzTraP2, band interpolation and Boltzmann transport (24 atoms, 12 bands, 426 irreducible k-points): 5 s on 4 vCPUs (Intel Xeon).", "Together these used 3.0 vCPU-hours."]}}